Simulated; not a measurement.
{"formula": "TiHg", "space_group": "P4/mmm", "property": "orbital make-up of the electronic states", "method": {"name": "r²SCAN, with Löwdin's projections of the states", "program": "our DFT code", "known_error": "In our tests on 61 crystals, our DFT code and VASP agreed within 0.05 eV on a centre and 1 point on a share nine times in ten, but another choice of orbitals often changes a share by 10 to 60% of itself, and typically moves a centre by 0.1 eV, or by 0.3 for an early metal's d and 0.7 for a metal's p."}, "notes": ["Our DFT code projects the states on free atoms' orbitals, made orthogonal by Löwdin's method, and our own script averages over energy, so counts and shares are approximate.", "A shell's centre is the mean energy of the middle 80% of its filled states, over all its element's atoms, and its marks are the means around their 10% and 90% points. Its count includes its share of the bonds, so a formally empty shell has one too.", "Energies are from the Fermi level, and states are counted down to −17 eV. A shell may have gaps between its marks, so its centre is a mean and needn't be a level. Weight in a distant band can pull a mark far out, and the centre too.", "Densities of states are of both spins, and are converged to about 5%, except beside narrow peaks and in dips. Those at the Fermi level are averaged over about 0.1 eV, so beside a steep edge they take in its tail.", "The rest of the states lies in shells that aren't named, such as most elements' outer s, or in no orbital, as between the atoms. Most metals' empty p shells aren't projected on, so their neighbours' counts and shares take in part of that weight.", "These states are calculated without spin–orbit coupling, which would split Hg 5d.", "The remaining notes are on the crystal's structure and ground state.", "r²SCAN can give a metal moments that are too large, or that the real one lacks, and can choose the wrong order."], "values": {"filled_shells": {"Ti 3d": {"electrons_per_atom": 3.1, "centre_eV": -1.37, "lower_mark_eV": -5.0, "upper_mark_eV": -0.3}, "Hg 5d": {"electrons_per_atom": 9.9, "centre_eV": -7.88, "lower_mark_eV": -8.6, "upper_mark_eV": -7.0}}, "states_at_the_fermi_level_per_eV_per_atom": 0.67, "mean_states_per_eV_per_atom_in_ranges_from_the_fermi_level": {"−1.5 to 0 eV": 0.86, "−0.3 to 0 eV": 0.65, "0 to 0.3 eV": 0.69, "0 to 1.5 eV": 0.99}, "shares_at_the_fermi_level_percent": {"Ti 3d": 82, "Hg 5d": 3, "the rest": 16}, "states_at_the_fermi_level_per_eV_per_atom_of_its_element": {"Ti 3d": 1.1, "Hg 5d": 0.035}}, "structure": {"cell": {"a": 3.013, "c": 4.099}, "sites": [["Ti", "1a", 0, 0, 0], ["Hg", "1d", 0.5, 0.5, 0.5]], "relaxed_in": "r²SCAN", "starting_structure": "a measured one from the Crystallography Open Database"}, "ground_state": {"method": "r²SCAN", "program": "our DFT code", "energy_above_hull_meV_per_atom": 0, "magnetic_order": "antiferromagnetic"}, "notes_on_the_results": {"notes": ["Within 1.5 eV of the Fermi level the density of states, per eV and atom and averaged over about 0.1 eV, is highest (1.91) at +1.35 eV. Within 1.5 eV of the Fermi level it is lowest (0.39) at +0.50 eV."]}, "run_times": {"this_property": ["Our DFT code, r²SCAN single point with density of states (4 atoms, 720 k-points, 3,872-point k-mesh for the density of states, spin-polarised): 22 s on 4 vCPUs (AMD EPYC)."]}}